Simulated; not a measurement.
{"formula": "ZnAu2GeTe4", "space_group": "I-42m", "property": "Bader charges", "method": {"name": "r²SCAN+rVV10, with Bader's analysis of the density", "program": "our DFT code", "known_error": "In our tests on over 100 crystals, our DFT code's and VASP's mean charges of an element differed by 0.01 e in the median, and by about 0.3 e at most, in perchlorates, where our DFT code's match a calculation with all the electrons."}, "notes": ["A Bader charge is not an oxidation state: in a salt it's usually smaller, and in an alloy it also counts how the atoms share the space.", "Our own script averages the atoms' charges, and gives any maximum of the density on a bond between two like atoms of a non-metal or metalloid to those atoms.", "Electrons between the atoms, as in an electride, count as an atom's unless the density has a maximum there.", "The values leave out spin–orbit coupling."], "values": {"mean_charges_e": {"Zn": 0.56, "Au": -0.27, "Ge": 0.43, "Te": -0.11}, "mean_basin_volumes_Å3": {"Zn": 17.7, "Au": 28.6, "Ge": 21.7, "Te": 35.0}}, "structure": {"cell": {"a": 6.155, "c": 12.488}, "sites": [["Zn", "2a", 0, 0, 0], ["Au", "4d", 0, 0.5, 0.25], ["Ge", "2b", 0, 0, 0.5], ["Te", "8i", 0.2488, 0.2488, 0.3772]], "relaxed_in": "r²SCAN+rVV10", "starting_structure": "a calculated one from the Open Quantum Materials Database"}, "ground_state": {"method": "r²SCAN+rVV10", "program": "our DFT code", "energy_above_hull_meV_per_atom": 99, "magnetic_order": "none"}, "run_times": {"this_property": ["Our DFT code, r²SCAN+rVV10 single point with Bader charges (8 atoms, 392 k-points): 42 s on 4 vCPUs (AMD EPYC)."]}}